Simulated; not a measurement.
{"series": "Responses to fields and strains: Al0.75Sc0.25N with 4 X on cation sites, in a cell of 48 formula units, as a film at -3% strain", "what_changes": "the element X", "about": "These values are gathered from the members' own records, and the series may have further members that aren't given here. A pair of members is compared in the methods that have both. The methods disagree on it if two put it in opposite orders, each by more than any stated margin, and it's otherwise too close to tell if one is within that margin. Signs are counted likewise. A percentage is null where the mean size is within the margin. Agreement between methods doesn't show that they're right.", "quantities": [{"quantity": "the wurtzite phase's static permittivity along c", "methods_and_checks": ["DFT, for one domain at 0 K, from structures that the learned potential PET-MAD proposed. Each functional has its own relaxations. Against measurements, the static permittivity of stress-free cells in r²SCAN+rVV10 had errors of −35 to +15% (9 values) in AlN and its alloys."], "members": [{"member": "B", "r²SCAN+rVV10": 11.08, "r²SCAN": 11.11, "PBEsol": 11.86, "LDA": 11.68}, {"member": "Y", "r²SCAN+rVV10": 11.73, "r²SCAN": 11.75, "PBEsol": 12.45, "LDA": 12.26}, {"member": "La", "r²SCAN+rVV10": 13.52, "r²SCAN": 13.48, "PBEsol": 14.33, "LDA": 14.28}, {"member": "Ga", "r²SCAN+rVV10": 10.64, "r²SCAN": 10.69, "PBEsol": 11.28, "LDA": 11.04}], "agreement": {"margin": 0.05, "all methods": {"on_each_member's_sign": {"agree": 4, "disagree": 0}, "on_each_pair's_order": {"agree": 6, "disagree": 0}}, "r²SCAN against r²SCAN+rVV10": {"on_each_member's_sign": {"agree": 4, "disagree": 0}, "on_each_pair's_order": {"agree": 6, "disagree": 0}, "mean_difference": 0.015, "mean_absolute_difference_as_percent_of_the_mean_size": 0.3, "mean_absolute_difference_in_changes_between_members_as_percent_of_their_mean_size": 3.0}, "PBEsol against r²SCAN+rVV10": {"on_each_member's_sign": {"agree": 4, "disagree": 0}, "on_each_pair's_order": {"agree": 6, "disagree": 0}, "mean_difference": 0.737, "mean_absolute_difference_as_percent_of_the_mean_size": 6.3, "mean_absolute_difference_in_changes_between_members_as_percent_of_their_mean_size": 6.1}, "LDA against r²SCAN+rVV10": {"on_each_member's_sign": {"agree": 4, "disagree": 0}, "on_each_pair's_order": {"agree": 6, "disagree": 0}, "mean_difference": 0.572, "mean_absolute_difference_as_percent_of_the_mean_size": 4.9, "mean_absolute_difference_in_changes_between_members_as_percent_of_their_mean_size": 12.4}}}, {"quantity": "the wurtzite phase's e33, in C/m²", "methods_and_checks": ["DFT, for one domain at 0 K, from structures that the learned potential PET-MAD proposed. Each functional has its own relaxations. Against measurements, the constants e of stress-free cells in r²SCAN+rVV10 had errors of −13 to +24% (14 values) in AlN and its alloys."], "members": [{"member": "B", "r²SCAN+rVV10": 1.48, "r²SCAN": 1.4, "PBEsol": 1.6, "LDA": 1.75}, {"member": "Y", "r²SCAN+rVV10": 1.62, "r²SCAN": 1.54, "PBEsol": 1.69, "LDA": 1.8}, {"member": "La", "r²SCAN+rVV10": 1.71, "r²SCAN": 1.62, "PBEsol": 1.81, "LDA": 1.96}, {"member": "Ga", "r²SCAN+rVV10": 1.29, "r²SCAN": 1.23, "PBEsol": 1.32, "LDA": 1.41}], "agreement": {"margin": 0.015, "all methods": {"on_each_member's_sign": {"agree": 4, "disagree": 0}, "on_each_pair's_order": {"agree": 6, "disagree": 0}}, "r²SCAN against r²SCAN+rVV10": {"on_each_member's_sign": {"agree": 4, "disagree": 0}, "on_each_pair's_order": {"agree": 6, "disagree": 0}, "mean_difference": -0.0775, "mean_absolute_difference_as_percent_of_the_mean_size": 5.1, "mean_absolute_difference_in_changes_between_members_as_percent_of_their_mean_size": 6.4}, "PBEsol against r²SCAN+rVV10": {"on_each_member's_sign": {"agree": 4, "disagree": 0}, "on_each_pair's_order": {"agree": 6, "disagree": 0}, "mean_difference": 0.08, "mean_absolute_difference_as_percent_of_the_mean_size": 5.2, "mean_absolute_difference_in_changes_between_members_as_percent_of_their_mean_size": 21.4}, "LDA against r²SCAN+rVV10": {"on_each_member's_sign": {"agree": 4, "disagree": 0}, "on_each_pair's_order": {"agree": 6, "disagree": 0}, "mean_difference": 0.205, "mean_absolute_difference_as_percent_of_the_mean_size": 13.4, "mean_absolute_difference_in_changes_between_members_as_percent_of_their_mean_size": 37.1}}}, {"quantity": "the wurtzite phase's d33 with its plane clamped, in pm/V", "methods_and_checks": ["DFT, for one domain at 0 K, from structures that the learned potential PET-MAD proposed. Each functional has its own relaxations. Against measurements, the constants d of stress-free cells in r²SCAN+rVV10 had errors of −22 to +28% (9 values) in AlN and its alloys."], "members": [{"member": "B", "r²SCAN+rVV10": 4.66, "r²SCAN": 4.38, "PBEsol": 5.52, "LDA": 5.9}, {"member": "Y", "r²SCAN+rVV10": 5.73, "r²SCAN": 5.45, "PBEsol": 6.49, "LDA": 6.73}, {"member": "La", "r²SCAN+rVV10": 6.23, "r²SCAN": 5.93, "PBEsol": 7.18, "LDA": 7.45}, {"member": "Ga", "r²SCAN+rVV10": 3.84, "r²SCAN": 3.66, "PBEsol": 4.23, "LDA": 4.33}], "agreement": {"margin": 0.05, "all methods": {"on_each_member's_sign": {"agree": 4, "disagree": 0}, "on_each_pair's_order": {"agree": 6, "disagree": 0}}, "r²SCAN against r²SCAN+rVV10": {"on_each_member's_sign": {"agree": 4, "disagree": 0}, "on_each_pair's_order": {"agree": 6, "disagree": 0}, "mean_difference": -0.26, "mean_absolute_difference_as_percent_of_the_mean_size": 5.1, "mean_absolute_difference_in_changes_between_members_as_percent_of_their_mean_size": 4.4}, "PBEsol against r²SCAN+rVV10": {"on_each_member's_sign": {"agree": 4, "disagree": 0}, "on_each_pair's_order": {"agree": 6, "disagree": 0}, "mean_difference": 0.74, "mean_absolute_difference_as_percent_of_the_mean_size": 14.5, "mean_absolute_difference_in_changes_between_members_as_percent_of_their_mean_size": 21.6}, "LDA against r²SCAN+rVV10": {"on_each_member's_sign": {"agree": 4, "disagree": 0}, "on_each_pair's_order": {"agree": 6, "disagree": 0}, "mean_difference": 0.988, "mean_absolute_difference_as_percent_of_the_mean_size": 19.3, "mean_absolute_difference_in_changes_between_members_as_percent_of_their_mean_size": 30.0}}}, {"quantity": "the wurtzite phase's thickness coupling kt², in %", "methods_and_checks": ["DFT, for one domain at 0 K, from structures that the learned potential PET-MAD proposed. Each functional has its own relaxations. Against measurements, the coupling of stress-free cells in r²SCAN+rVV10 had errors of −4 to +94% (7 values) in AlN and its alloys."], "members": [{"member": "B", "r²SCAN+rVV10": 6.6, "r²SCAN": 5.9, "PBEsol": 7.8, "LDA": 9.1}, {"member": "Y", "r²SCAN+rVV10": 8.2, "r²SCAN": 7.5, "PBEsol": 9.0, "LDA": 10.1}, {"member": "La", "r²SCAN+rVV10": 8.2, "r²SCAN": 7.4, "PBEsol": 9.3, "LDA": 10.3}, {"member": "Ga", "r²SCAN+rVV10": 5.0, "r²SCAN": 4.5, "PBEsol": 5.3, "LDA": 5.9}], "agreement": {"margin": 0.15, "all methods": {"on_each_member's_sign": {"agree": 4, "disagree": 0}, "on_each_pair's_order": {"agree": 5, "disagree": 0, "too_close_to_tell": 1}}, "r²SCAN against r²SCAN+rVV10": {"on_each_member's_sign": {"agree": 4, "disagree": 0}, "on_each_pair's_order": {"agree": 5, "disagree": 0, "too_close_to_tell": 1}, "mean_difference": -0.675, "mean_absolute_difference_as_percent_of_the_mean_size": 9.6, "mean_absolute_difference_in_changes_between_members_as_percent_of_their_mean_size": 8.0}, "PBEsol against r²SCAN+rVV10": {"on_each_member's_sign": {"agree": 4, "disagree": 0}, "on_each_pair's_order": {"agree": 5, "disagree": 0, "too_close_to_tell": 1}, "mean_difference": 0.85, "mean_absolute_difference_as_percent_of_the_mean_size": 12.1, "mean_absolute_difference_in_changes_between_members_as_percent_of_their_mean_size": 26.8}, "LDA against r²SCAN+rVV10": {"on_each_member's_sign": {"agree": 4, "disagree": 0}, "on_each_pair's_order": {"agree": 5, "disagree": 0, "too_close_to_tell": 1}, "mean_difference": 1.85, "mean_absolute_difference_as_percent_of_the_mean_size": 26.4, "mean_absolute_difference_in_changes_between_members_as_percent_of_their_mean_size": 44.6}}}, {"quantity": "the wurtzite phase's C33, in GPa", "methods_and_checks": ["DFT, for one domain at 0 K, from structures that the learned potential PET-MAD proposed. Each functional has its own relaxations. Against measurements, the stiffness of stress-free cells in r²SCAN+rVV10 had errors of −16 to +14% (19 values) in AlN and its alloys."], "members": [{"member": "B", "r²SCAN+rVV10": 318.0, "r²SCAN": 320.0, "PBEsol": 291.0, "LDA": 297.0}, {"member": "Y", "r²SCAN+rVV10": 282.0, "r²SCAN": 283.0, "PBEsol": 260.0, "LDA": 268.0}, {"member": "La", "r²SCAN+rVV10": 274.0, "r²SCAN": 273.0, "PBEsol": 252.0, "LDA": 263.0}, {"member": "Ga", "r²SCAN+rVV10": 335.0, "r²SCAN": 335.0, "PBEsol": 312.0, "LDA": 325.0}], "agreement": {"margin": 1.5, "all methods": {"on_each_member's_sign": {"agree": 4, "disagree": 0}, "on_each_pair's_order": {"agree": 6, "disagree": 0}}, "r²SCAN against r²SCAN+rVV10": {"on_each_member's_sign": {"agree": 4, "disagree": 0}, "on_each_pair's_order": {"agree": 6, "disagree": 0}, "mean_difference": 0.5, "mean_absolute_difference_as_percent_of_the_mean_size": 0.3, "mean_absolute_difference_in_changes_between_members_as_percent_of_their_mean_size": 4.6}, "PBEsol against r²SCAN+rVV10": {"on_each_member's_sign": {"agree": 4, "disagree": 0}, "on_each_pair's_order": {"agree": 6, "disagree": 0}, "mean_difference": -23.5, "mean_absolute_difference_as_percent_of_the_mean_size": 7.8, "mean_absolute_difference_in_changes_between_members_as_percent_of_their_mean_size": 7.3}, "LDA against r²SCAN+rVV10": {"on_each_member's_sign": {"agree": 4, "disagree": 0}, "on_each_pair's_order": {"agree": 6, "disagree": 0}, "mean_difference": -14.0, "mean_absolute_difference_as_percent_of_the_mean_size": 4.6, "mean_absolute_difference_in_changes_between_members_as_percent_of_their_mean_size": 16.4}}}]}